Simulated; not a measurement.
{"subject": "Diffusion of Mg along the Σ3 (112)[1-10] symmetric tilt boundary of Ir (fcc)", "series": ["Solutes and the host's own atoms diffusing along the Σ3 (112)[1-10] symmetric tilt boundary of Ir (fcc), in which the moving element changes", "Diffusion of Mg along grain boundaries of Ir (fcc), in which the boundary changes", "Diffusion of Mg along the Σ3 (112)[1-10] symmetric tilt boundary of metals, in which the host changes"], "method": "Plane-wave PAW r²SCAN, at a cutoff of 570 eV, with no spin–orbit coupling, zero-point energy, tunnelling or entropy. The periodic cell has 128 sites and one defect, 8.6 Å from its images. Its size is fixed, as are the atoms at its second boundary, 12.8 Å away. The perfect crystal's cell has 108 sites, and meshes that are about as dense. A learned potential proposed the defect's forms and the hops between them, some of several atoms at once, within about 4.5 Å of the boundary. An optimiser of ours then relaxed on r²SCAN's forces the forms that might be lowest, and the forms and saddles of the lowest routes, aiming at 0.03 eV/Å, on 5 k-points and with a Gaussian smearing of 0.25 eV. Those runs had no spin. It passed by those of the host's hops that the potential, corrected by the case's DFT results, put about 0.3 eV or more under their route's top. Hops in which atoms pass from site to site in a ring round the cell were left out. Each relaxed hop was traced from end to end, in steps that move no atom by more than about 1 Å, so a short one may have no points but its ends and its top. No frequencies were calculated. Each energy is a single point on 31 k-points, with a search for lower electronic states, extrapolated from a smearing of 0.15 eV. There the program solves a few k-points and interpolates to the rest, and the search's trials take a coarser mesh. The other methods are such single points on r²SCAN's deciding structures, on 31 k-points, scaled to their own volume of Ir: PBEsol (330 eV, lengths × 0.9959) and RPBE (330 eV, lengths × 1.011). Lengths, charges and moments are r²SCAN's. A route is a chain of hops that carries Mg on without end, at least partly along the named direction, and its migration barrier is its highest point over that defect's lowest form. A guest and its vacancy or extra atom travel together, within about half the cell's width, so routes on which they part are left out. Each activation energy counts from the lowest state in its own cell, so where the boundary binds the mover it can have a higher one than the crystal and still carry more. An activation energy adds the cost of forming that defect from the lowest state of Mg in the same cell, with the host's atoms taken from or given to the perfect crystal.", "known_errors": "In random cases without a gap, a second search, twice as hard and on another potential, changed the easiest direction's value by 0.03 eV on average (2% of the mean value), and by over 0.1 eV in 4 of 32, and the other direction's by 0.02 eV on average (1% of the mean value), and by over 0.1 eV in 3 of 32. In tests, mostly of metals' grain boundaries, a new search in a cell of about twice the area changed the easiest direction's value by 0.15 eV on average (8% of the mean value), and by over 0.1 eV in 7 of 12, and the other direction's by 0.13 eV on average (6% of the mean value), and by over 0.1 eV in 3 of 11. One ordered boundary or interface at 0 K isn't a real one, which is more disordered and has many routes.", "lab_check": "This sort missed its lab check, of activation energies in metals. Differences between guests in one metal were off by 0.41 eV, or 148% of their measured size. Differences between metals' self-diffusion were off by 0.50 eV, or 54% of their measured size. Most guests' measurements are of the triple product, which includes segregation, and were compared with the route's top over the guest in the perfect crystal. The median of three of our higher-energy boundaries stood for a polycrystal. Each was taken in its easiest direction, though a real polycrystal needs the harder ones too.", "clean_boundary": {"method": "r²SCAN", "crystal": "fcc", "sigma": 3, "disorientation_deg": 60.0, "energy_J_m2": 0.97, "excess_volume_A": 0.23, "work_of_separation_J_m2": 4.98, "roomiest_hole_radius_A": 2.07, "roomiest_hole_radius_in_the_bulk_A": 1.92, "repeat_in_coincidence_cells": 1, "found_by": "A search of 2,336 trials on interatomic potentials, ranked by the learned PET-MAD, varied the grains' slide, the boundary's number of atoms and its repeat, at the crystal's composition. r²SCAN relaxed the lowest candidates, and this is the lowest of those that ended soundly, or the simplest that ties with it."}, "in_the_perfect_crystal": [{"defect": "Mg on a site", "searched": {"PET-MAD": {"starts": 5, "forms": 1}, "r²SCAN": {"forms": 1}}, "forms": [{"form": "A", "Mg": {"neighbours_A": {"Ir": [2.73, 2.73, 2.73, 2.73, 2.73, 2.73, 2.73, 2.73, 2.73, 2.73, 2.73, 2.73]}, "next_atom_beyond_those_A": 3.82, "Voronoi_volume_A3": 14.4, "from_the_nearest_Ir_site_A": 0.0, "Bader_charge_e": 1.64}, "over_the_lowest_form_eV": {"r²SCAN": 0.0}}], "lowest_form_over_the_lowest_state_of_Mg_here_eV": {"r²SCAN": 0.0, "PBEsol": 0.0, "RPBE": 0.0}}, {"defect": "Mg in place of Ir, with one Ir vacancy", "searched": {"PET-MAD": {"starts": 20, "forms": 5, "paths": 14}, "r²SCAN": {"forms": 4, "paths": 2, "further_tops_looked_at": 1}}, "forms": [{"form": "A", "Mg": {"neighbours_A": {"Ir": [2.72, 2.72, 2.72, 2.72, 2.73, 2.73, 2.75, 2.75, 2.75, 2.75, 2.75, 2.79]}, "next_atom_beyond_those_A": 3.79, "Voronoi_volume_A3": 14.5, "from_the_nearest_Ir_site_A": 0.04, "Bader_charge_e": 1.65}, "emptiest_Ir_site_before_it_was_emptied": {"neighbours_A": {"Ir": [2.72, 2.72, 2.72, 2.72, 2.72, 2.72, 2.72, 2.72, 2.72, 2.72, 2.72, 2.72]}, "next_atom_beyond_those_A": 3.84, "Voronoi_volume_A3": 14.2}, "nearest_atom_to_that_site_now_A": 2.64, "Mg_to_that_A": 5.39, "over_the_lowest_form_eV": {"r²SCAN": 0.0}}, {"form": "B", "Mg": {"neighbours_A": {"Ir": [2.73, 2.73, 2.73, 2.73, 2.73, 2.73, 2.73, 2.73, 2.73, 2.73, 2.73, 2.73]}, "next_atom_beyond_those_A": 3.82, "Voronoi_volume_A3": 14.4, "from_the_nearest_Ir_site_A": 0.01, "Bader_charge_e": 1.64}, "emptiest_Ir_site_before_it_was_emptied": {"neighbours_A": {"Ir": [2.72, 2.72, 2.72, 2.72, 2.72, 2.72, 2.72, 2.72, 2.72, 2.72, 2.72, 2.72]}, "next_atom_beyond_those_A": 3.84, "Voronoi_volume_A3": 14.2}, "nearest_atom_to_that_site_now_A": 2.67, "Mg_to_that_A": 7.19, "over_the_lowest_form_eV": {"r²SCAN": 0.03}}, {"form": "C", "Mg": {"neighbours_A": {"Ir": [2.72, 2.72, 2.73, 2.73, 2.73, 2.73, 2.73, 2.73, 2.73, 2.73, 2.75, 2.75]}, "next_atom_beyond_those_A": 3.82, "Voronoi_volume_A3": 14.4, "from_the_nearest_Ir_site_A": 0.01, "Bader_charge_e": 1.64}, "emptiest_Ir_site_before_it_was_emptied": {"neighbours_A": {"Ir": [2.72, 2.72, 2.72, 2.72, 2.72, 2.72, 2.72, 2.72, 2.72, 2.72, 2.72, 2.72]}, "next_atom_beyond_those_A": 3.84, "Voronoi_volume_A3": 14.2}, "nearest_atom_to_that_site_now_A": 2.67, "Mg_to_that_A": 4.7, "over_the_lowest_form_eV": {"r²SCAN": 0.13}}, {"form": "D", "Mg": {"neighbours_A": {"Ir": [2.68, 2.68, 2.68, 2.68, 2.72, 2.72, 2.8, 2.8, 2.8, 2.8, 2.87]}, "next_atom_beyond_those_A": 3.67, "Voronoi_volume_A3": 16.0, "from_the_nearest_Ir_site_A": 0.16, "Bader_charge_e": 1.64}, "emptiest_Ir_site_before_it_was_emptied": {"neighbours_A": {"Ir": [2.72, 2.72, 2.72, 2.72, 2.72, 2.72, 2.72, 2.72, 2.72, 2.72, 2.72, 2.72]}, "next_atom_beyond_those_A": 3.84, "Voronoi_volume_A3": 14.2}, "nearest_atom_to_that_site_now_A": 2.56, "Mg_to_that_A": 2.56, "over_the_lowest_form_eV": {"r²SCAN": 0.13}}], "lowest_form_over_the_lowest_state_of_Mg_here_eV": {"r²SCAN": 1.59, "PBEsol": 1.84, "RPBE": 1.51}, "main_hops": [{"hop": 1, "between_forms": ["D", "D"], "atoms_that_move_A": [["Mg", 2.4]], "Mg_at_the_top": {"neighbours_A": {"Ir": [2.48, 2.48, 2.48, 2.48]}, "next_atom_beyond_those_A": 2.98, "Voronoi_volume_A3": 17.9, "Bader_charge_e": 1.63}, "top_over_its_two_ends_eV": {"r²SCAN": [0.8, 0.8]}, "top_over_the_lowest_form_eV": {"r²SCAN": 0.93}}, {"hop": 2, "between_forms": ["D", "C"], "atoms_that_move_A": [["Ir", 2.63]], "Ir_at_the_top": {"neighbours_A": {"Ir": [2.47, 2.48, 2.49, 2.51, 2.85, 2.92, 2.94, 2.97]}, "next_atom_beyond_those_A": 3.45, "Voronoi_volume_A3": 17.7, "Bader_charge_e": 0.06}, "top_over_its_two_ends_eV": {"r²SCAN": [2.53, 2.53]}, "top_over_the_lowest_form_eV": {"r²SCAN": 2.66}}], "lowest_route_in_any_direction": {"hops_in_a_repeat": 7, "repeat_A": 2.72, "highest_hop": 2, "migration_barrier_eV": {"r²SCAN": 2.66, "PBEsol": 2.75, "RPBE": 2.46}}}, {"defect": "Mg as an interstitial, or on a site beside an interstitial Ir atom", "not_calculated": "The learned potential put this defect's forms, and any routes that it found, over 1 eV above another's."}], "at_the_boundary": [{"defect": "Mg on a site", "searched": {"PET-MAD": {"starts": 22, "forms": 6}, "r²SCAN": {"forms": 4}}, "forms": [{"form": "A", "Mg": {"height_A": 4.35, "neighbours_A": {"Ir": [2.69, 2.69, 2.71, 2.74, 2.74, 2.75, 2.75, 2.75, 2.75, 2.77, 2.77, 2.8]}, "next_atom_beyond_those_A": 3.68, "Voronoi_volume_A3": 14.6, "from_the_nearest_Ir_site_A": 0.04, "Bader_charge_e": 1.65}, "over_the_lowest_form_eV": {"r²SCAN": 0.0}}, {"form": "B", "Mg": {"height_A": 3.69, "neighbours_A": {"Ir": [2.69, 2.69, 2.7, 2.7, 2.71, 2.72, 2.72, 2.75, 2.75, 2.76, 2.76, 2.81]}, "next_atom_beyond_those_A": 3.76, "Voronoi_volume_A3": 14.4, "from_the_nearest_Ir_site_A": 0.01, "Bader_charge_e": 1.64}, "over_the_lowest_form_eV": {"r²SCAN": 0.06}}, {"form": "C", "Mg": {"height_A": 1.86, "neighbours_A": {"Ir": [2.66, 2.73, 2.73, 2.74, 2.74, 2.75, 2.75, 2.75, 2.88, 2.88, 2.94]}, "next_atom_beyond_those_A": 3.61, "Voronoi_volume_A3": 16.1, "from_the_nearest_Ir_site_A": 0.17, "Bader_charge_e": 1.64}, "over_the_lowest_form_eV": {"r²SCAN": 0.08}}], "lowest_form_over_the_lowest_state_of_Mg_here_eV": {"r²SCAN": 0.0, "PBEsol": 0.0, "RPBE": 0.0}}, {"defect": "Mg in place of Ir, with one Ir vacancy", "searched": {"PET-MAD": {"starts": 148, "forms": 143, "paths": 752}, "r²SCAN": {"forms": 12, "paths": 8, "further_tops_looked_at": 3}}, "forms": [{"form": "A", "Mg": {"height_A": 1.21, "neighbours_A": {"Ir": [2.6, 2.65, 2.65, 2.89, 2.89, 2.92, 2.93, 3.2, 3.2, 3.2, 3.21]}, "next_atom_beyond_those_A": 3.52, "Voronoi_volume_A3": 19.1, "from_the_nearest_Ir_site_A": 1.06, "Bader_charge_e": 1.65}, "emptiest_Ir_site_before_it_was_emptied": {"height_A": 0.54, "neighbours_A": {"Ir": [2.62, 2.62, 2.67, 2.67, 2.69, 2.69, 2.69, 2.72, 2.72, 2.77]}, "next_atom_beyond_those_A": 3.5, "Voronoi_volume_A3": 15.2}, "nearest_atom_to_that_site_now_A": 1.69, "Mg_to_that_A": 1.69, "over_the_lowest_form_eV": {"r²SCAN": 0.0}}, {"form": "B", "Mg": {"height_A": 0.33, "neighbours_A": {"Ir": [2.57, 2.67, 2.75, 2.77, 2.77, 2.8, 2.89, 2.9, 2.95, 3.19]}, "next_atom_beyond_those_A": 3.56, "Voronoi_volume_A3": 18.2, "from_the_nearest_Ir_site_A": 0.3, "Bader_charge_e": 1.63}, "emptiest_Ir_site_before_it_was_emptied": {"height_A": 1.37, "neighbours_A": {"Ir": [2.62, 2.62, 2.67, 2.69, 2.69, 2.69, 2.69, 2.69, 2.69, 2.72, 2.72]}, "next_atom_beyond_those_A": 3.75, "Voronoi_volume_A3": 14.3}, "nearest_atom_to_that_site_now_A": 2.32, "Mg_to_that_A": 2.32, "over_the_lowest_form_eV": {"r²SCAN": 0.54}}, {"form": "C", "Mg": {"height_A": 1.84, "neighbours_A": {"Ir": [2.69, 2.71, 2.71, 2.73, 2.76, 2.82, 2.84, 2.87, 2.88, 2.93]}, "next_atom_beyond_those_A": 3.53, "Voronoi_volume_A3": 17.4, "from_the_nearest_Ir_site_A": 0.2, "Bader_charge_e": 1.63}, "emptiest_Ir_site_before_it_was_emptied": {"height_A": 1.37, "neighbours_A": {"Ir": [2.62, 2.62, 2.67, 2.69, 2.69, 2.69, 2.69, 2.69, 2.69, 2.72, 2.72]}, "next_atom_beyond_those_A": 3.75, "Voronoi_volume_A3": 14.3}, "nearest_atom_to_that_site_now_A": 2.5, "Mg_to_that_A": 2.59, "over_the_lowest_form_eV": {"r²SCAN": 0.62}}, {"form": "D", "Mg": {"height_A": 0.5, "neighbours_A": {"Ir": [2.63, 2.64, 2.67, 2.71, 2.71, 2.75, 2.75, 2.77, 2.8, 2.85]}, "next_atom_beyond_those_A": 3.38, "Voronoi_volume_A3": 15.9, "from_the_nearest_Ir_site_A": 0.09, "Bader_charge_e": 1.63}, "emptiest_Ir_site_before_it_was_emptied": {"height_A": 2.01, "neighbours_A": {"Ir": [2.69, 2.69, 2.69, 2.72, 2.72, 2.72, 2.72, 2.74, 2.74, 2.77, 2.8]}, "next_atom_beyond_those_A": 3.81, "Voronoi_volume_A3": 15.3}, "nearest_atom_to_that_site_now_A": 2.62, "Mg_to_that_A": 3.9, "over_the_lowest_form_eV": {"r²SCAN": 0.84}}, {"form": "E", "Mg": {"height_A": 1.38, "neighbours_A": {"Ir": [2.62, 2.62, 2.68, 2.69, 2.69, 2.7, 2.74, 2.74, 2.77, 2.81]}, "next_atom_beyond_those_A": 3.65, "Voronoi_volume_A3": 16.2, "from_the_nearest_Ir_site_A": 0.07, "Bader_charge_e": 1.63}, "emptiest_Ir_site_before_it_was_emptied": {"height_A": 2.01, "neighbours_A": {"Ir": [2.69, 2.69, 2.69, 2.72, 2.72, 2.72, 2.72, 2.74, 2.74, 2.77, 2.8]}, "next_atom_beyond_those_A": 3.81, "Voronoi_volume_A3": 15.3}, "nearest_atom_to_that_site_now_A": 2.63, "Mg_to_that_A": 2.63, "over_the_lowest_form_eV": {"r²SCAN": 0.93}}, {"form": "F", "Mg": {"height_A": 0.48, "neighbours_A": {"Ir": [2.62, 2.64, 2.69, 2.73, 2.73, 2.73, 2.75, 2.76, 2.78, 2.83]}, "next_atom_beyond_those_A": 3.39, "Voronoi_volume_A3": 15.8, "from_the_nearest_Ir_site_A": 0.09, "Bader_charge_e": 1.63}, "emptiest_Ir_site_before_it_was_emptied": {"height_A": 0.54, "neighbours_A": {"Ir": [2.62, 2.62, 2.67, 2.67, 2.69, 2.69, 2.69, 2.72, 2.72, 2.77]}, "next_atom_beyond_those_A": 3.5, "Voronoi_volume_A3": 15.2}, "nearest_atom_to_that_site_now_A": 2.54, "Mg_to_that_A": 4.37, "over_the_lowest_form_eV": {"r²SCAN": 0.94}}, {"form": "G", "Mg": {"height_A": 0.5, "neighbours_A": {"Ir": [2.6, 2.66, 2.67, 2.68, 2.75, 2.77, 2.8, 2.8, 2.87]}, "next_atom_beyond_those_A": 3.45, "Voronoi_volume_A3": 17.5, "from_the_nearest_Ir_site_A": 0.13, "Bader_charge_e": 1.62}, "emptiest_Ir_site_before_it_was_emptied": {"height_A": 0.54, "neighbours_A": {"Ir": [2.62, 2.62, 2.67, 2.67, 2.69, 2.69, 2.69, 2.72, 2.72, 2.77]}, "next_atom_beyond_those_A": 3.5, "Voronoi_volume_A3": 15.2}, "nearest_atom_to_that_site_now_A": 2.56, "Mg_to_that_A": 2.59, "over_the_lowest_form_eV": {"r²SCAN": 0.98}}, {"form": "H", "Mg": {"height_A": 0.52, "neighbours_A": {"Ir": [2.64, 2.64, 2.65, 2.7, 2.7, 2.71, 2.73, 2.79, 2.79, 2.84]}, "next_atom_beyond_those_A": 3.33, "Voronoi_volume_A3": 16.0, "from_the_nearest_Ir_site_A": 0.14, "Bader_charge_e": 1.64}, "emptiest_Ir_site_before_it_was_emptied": {"height_A": 2.01, "neighbours_A": {"Ir": [2.69, 2.69, 2.69, 2.72, 2.72, 2.72, 2.72, 2.74, 2.74, 2.77, 2.8]}, "next_atom_beyond_those_A": 3.81, "Voronoi_volume_A3": 15.3}, "nearest_atom_to_that_site_now_A": 1.58, "Mg_to_that_A": 2.81, "host_atoms_well_off_their_sites": 1, "over_the_lowest_form_eV": {"r²SCAN": 1.37}}], "lowest_form_over_the_lowest_state_of_Mg_here_eV": {"r²SCAN": 1.2, "PBEsol": 1.27, "RPBE": 1.02}, "main_hops": [{"hop": 1, "between_forms": ["C", "E"], "atoms_that_move_A": [["Mg", 2.53]], "Mg_at_the_top": {"height_A": 1.7, "neighbours_A": {"Ir": [2.42, 2.51, 2.52, 2.58, 2.81, 2.88, 2.92]}, "next_atom_beyond_those_A": 3.39, "Voronoi_volume_A3": 18.4, "Bader_charge_e": 1.62}, "top_over_its_two_ends_eV": {"r²SCAN": [0.95, 0.64]}, "top_over_the_lowest_form_eV": {"r²SCAN": 1.57}}, {"hop": 2, "between_forms": ["G", "G"], "atoms_that_move_A": [["Mg", 2.47]], "Mg_at_the_top": {"height_A": 0.46, "neighbours_A": {"Ir": [2.38, 2.49, 2.5]}, "next_atom_beyond_those_A": 3.04, "Voronoi_volume_A3": 19.8, "Bader_charge_e": 1.62}, "top_over_its_two_ends_eV": {"r²SCAN": [0.82, 0.82]}, "top_over_the_lowest_form_eV": {"r²SCAN": 1.79}}, {"hop": 3, "between_forms": ["H", "D"], "atoms_that_move_A": [["Ir", 1.61]], "Ir_at_the_top": {"height_A": 1.62, "neighbours_A": {"Ir": [2.54, 2.58, 2.68, 2.77, 2.98, 3.08, 3.09, 3.18], "Mg": [2.71]}, "next_atom_beyond_those_A": 3.22, "Voronoi_volume_A3": 18.7, "Bader_charge_e": -0.12}, "top_over_its_two_ends_eV": {"r²SCAN": [0.52, 1.05]}, "top_over_the_lowest_form_eV": {"r²SCAN": 1.89}}, {"hop": 4, "between_forms": ["B", "F"], "atoms_that_move_A": [["Ir", 2.57]], "Ir_at_the_top": {"height_A": 0.59, "neighbours_A": {"Ir": [2.47, 2.54, 2.63, 2.7, 2.78, 3.0], "Mg": [2.69]}, "next_atom_beyond_those_A": 3.17, "Voronoi_volume_A3": 17.7, "Bader_charge_e": -0.13}, "top_over_its_two_ends_eV": {"r²SCAN": [1.58, 1.18]}, "top_over_the_lowest_form_eV": {"r²SCAN": 2.12}}], "lowest_route_along_[1-10]": {"hops_in_a_repeat": 7, "repeat_A": {"[1-10]": 2.72, "[11-1]": 0.0}, "highest_hop": 3, "migration_barrier_eV": {"r²SCAN": 1.89, "PBEsol": 2.01, "RPBE": 1.78}}, "lowest_route_along_[11-1]": {"hops_in_a_repeat": 38, "repeat_A": {"[1-10]": 0.0, "[11-1]": 6.66}, "highest_hop": 4, "migration_barrier_eV": {"r²SCAN": 2.12, "PBEsol": 2.16, "RPBE": 1.95}}}, {"defect": "Mg as an interstitial, or on a site beside an interstitial Ir atom", "not_calculated": "The learned potential put this defect's forms, and any routes that it found, over 1 eV above another's."}], "result": {"in the perfect crystal": {"carried_in_r²SCAN_by": "Mg in place of Ir, with one Ir vacancy", "activation_energy_eV": {"r²SCAN": 4.26, "PBEsol": 4.59, "RPBE": 3.97}}, "along [1-10]": {"carried_in_r²SCAN_by": "Mg in place of Ir, with one Ir vacancy", "activation_energy_eV": {"r²SCAN": 3.09, "PBEsol": 3.28, "RPBE": 2.8}}, "along [11-1]": {"carried_in_r²SCAN_by": "Mg in place of Ir, with one Ir vacancy", "activation_energy_eV": {"r²SCAN": 3.32, "PBEsol": 3.43, "RPBE": 2.97}}, "segregation_energy_eV_negative_if_bound": {"r²SCAN": -0.15, "PBEsol": -0.12, "RPBE": -0.12}, "easiest_top_over_the_lowest_state_in_the_perfect_crystal_eV": {"r²SCAN": 2.94, "PBEsol": 3.16, "RPBE": 2.68}, "easiest_direction_less_the_perfect_crystal_eV": {"r²SCAN": -1.17, "PBEsol": -1.32, "RPBE": -1.17}, "agreement": "The methods agree on the sign. In r²SCAN, PBEsol and RPBE the activation energy is lower along the boundary. They span 0.15 eV, or 11% of the largest.", "with_the_segregation_energy_counted": {"about": "That difference plus the segregation energy is the change in the activation energy of the flux of Mg, while it's dilute and in equilibrium with the perfect crystal. A strongly bound one soon fills its sites, and then gains less.", "easiest_direction_less_the_perfect_crystal_eV": {"r²SCAN": -1.32, "PBEsol": -1.43, "RPBE": -1.29}, "agreement": "The methods agree on the sign. In r²SCAN, PBEsol and RPBE that flux has a lower activation energy along the boundary. They span 0.14 eV, or 10% of the largest."}, "log10_rates": {"about": "The common logarithm of (kT/h) exp(−E/kT), per second, with that activation energy as E. The prefactor is assumed, and entropies and correlation are left out, so it may be off by a few powers of ten.", "at_100_C": {"easiest direction": {"r²SCAN": -28.8, "PBEsol": -31.4, "RPBE": -24.9, "spread": 6.5}, "perfect crystal": {"r²SCAN": -44.6, "PBEsol": -49.1, "RPBE": -40.7, "spread": 8.4}}, "at_400_C": {"easiest direction": {"r²SCAN": -10.0, "PBEsol": -11.4, "RPBE": -7.8, "spread": 3.6}, "perfect crystal": {"r²SCAN": -18.7, "PBEsol": -21.2, "RPBE": -16.6, "spread": 4.6}}}}, "structures": {"of": "Mg in place of Ir, with one Ir vacancy, at the boundary, relaxed in r²SCAN", "cell_A": [[5.4376, 6.6597, 0.0], [-5.4376, 6.6597, 0.0], [0.0, 0.0, 25.5687]], "boundary_at_z_A": 12.78, "symbols": "Ir Ir Ir Ir Ir Ir Ir Ir Ir Ir Ir Ir Ir Ir Ir Ir Ir Ir Ir Ir Ir Ir Ir Ir Ir Ir Ir Ir Ir Ir Ir Ir Ir Ir Ir Ir Ir Ir Ir Ir Ir Ir Ir Ir Ir Ir Ir Ir Ir Ir Ir Ir Ir Ir Ir Ir Ir Ir Ir Ir Ir Ir Ir Ir Ir Ir Ir Ir Ir Ir Ir Ir Ir Ir Ir Ir Ir Ir Ir Ir Ir Ir Ir Ir Ir Ir Ir Ir Ir Ir Ir Ir Ir Ir Ir Ir Ir Ir Ir Ir Ir Ir Ir Ir Ir Ir Ir Ir Ir Ir Ir Ir Ir Ir Ir Ir Ir Ir Ir Ir Ir Ir Ir Ir Ir Ir Mg", "lowest_form_A": [[-0.68, 8.27, 0.54], [-2.04, 12.76, 1.37], [-2.04, 9.43, 24.2], [-0.68, 11.6, 25.03], [2.04, 1.61, 0.54], [0.68, 6.1, 1.37], [0.68, 2.77, 24.2], [2.04, 4.94, 25.03], [2.04, 8.27, 0.54], [0.68, 12.76, 1.37], [0.68, 9.43, 24.2], [2.04, 11.6, 25.03], [4.76, 8.27, 0.54], [3.4, 12.76, 1.37], [3.4, 9.43, 24.2], [4.76, 11.6, 25.03], [-0.68, 10.52, 2.01], [-2.04, 8.32, 2.84], [-0.68, 12.76, 3.71], [-2.04, 10.54, 4.39], [-0.68, 8.34, 5.22], [-2.04, 12.79, 6.04], [-0.68, 10.55, 6.75], [-2.04, 8.33, 7.58], [-0.68, 12.8, 8.39], [-2.04, 10.56, 9.11], [-0.67, 8.36, 9.91], [-2.04, 12.81, 10.78], [-0.69, 10.55, 11.41], [-2.04, 11.66, 13.32], [-0.7, 7.22, 14.1], [-2.04, 9.43, 14.85], [-0.68, 11.63, 15.62], [-2.04, 7.22, 16.44], [-0.68, 9.42, 17.18], [-2.04, 11.64, 18.0], [-0.68, 7.19, 18.81], [-2.04, 9.43, 19.54], [-0.68, 11.65, 20.35], [-2.04, 7.2, 21.17], [-0.68, 9.42, 21.87], [-2.04, 11.65, 22.72], [-0.68, 7.19, 23.56], [2.04, 3.86, 2.01], [0.68, 1.67, 2.84], [2.04, 6.1, 3.71], [0.68, 3.89, 4.39], [2.04, 1.68, 5.22], [0.68, 6.12, 6.03], [2.04, 3.89, 6.75], [0.68, 1.68, 7.56], [2.03, 6.14, 8.39], [0.66, 3.93, 9.09], [2.02, 1.7, 9.91], [0.68, 6.14, 10.75], [2.04, 3.88, 11.41], [0.68, 1.75, 12.22], [0.67, 5.03, 13.32], [2.06, 0.56, 14.1], [0.69, 2.77, 14.77], [2.03, 4.97, 15.62], [0.68, 0.54, 16.46], [2.04, 2.76, 17.18], [0.68, 4.98, 18.01], [2.04, 0.53, 18.81], [0.68, 2.77, 19.53], [2.04, 4.99, 20.35], [0.68, 0.54, 21.16], [2.04, 2.76, 21.87], [0.68, 4.99, 22.73], [2.04, 0.53, 23.56], [2.04, 10.52, 2.01], [0.68, 8.33, 2.84], [2.04, 12.76, 3.7], [0.68, 10.55, 4.39], [2.04, 8.34, 5.22], [0.67, 12.78, 6.03], [2.04, 10.55, 6.74], [0.68, 8.34, 7.56], [2.05, 12.78, 8.4], [0.7, 10.59, 9.08], [2.03, 8.36, 9.94], [0.68, 12.8, 10.75], [2.05, 10.59, 11.39], [0.67, 8.41, 12.22], [0.68, 11.69, 13.32], [2.02, 7.19, 14.14], [0.66, 9.43, 14.77], [2.03, 11.63, 15.64], [0.68, 7.2, 16.46], [2.03, 9.42, 17.18], [0.68, 11.64, 18.01], [2.03, 7.19, 18.8], [0.68, 9.43, 19.53], [2.04, 11.64, 20.35], [0.68, 7.2, 21.16], [2.04, 9.42, 21.87], [0.68, 11.65, 22.72], [2.04, 7.19, 23.55], [4.76, 10.52, 2.01], [3.4, 8.32, 2.84], [4.75, 12.76, 3.7], [3.4, 10.54, 4.4], [4.76, 8.34, 5.22], [3.4, 12.79, 6.04], [4.75, 10.55, 6.74], [3.4, 8.35, 7.57], [4.74, 12.78, 8.4], [3.4, 10.6, 9.08], [4.76, 8.36, 9.94], [4.74, 10.59, 11.39], [3.4, 8.41, 12.24], [3.39, 11.6, 13.38], [4.76, 7.19, 14.14], [3.4, 9.39, 14.84], [4.76, 11.63, 15.64], [3.4, 7.2, 16.47], [4.76, 9.42, 17.18], [3.4, 11.64, 18.0], [4.76, 7.19, 18.8], [3.4, 9.43, 19.53], [4.76, 11.64, 20.35], [3.4, 7.2, 21.16], [4.76, 9.42, 21.87], [3.4, 11.65, 22.72], [4.76, 7.19, 23.55], [-2.04, 6.83, 11.58]], "top_of_the_easiest_route_A": [[-0.68, 8.27, 0.54], [-2.04, 12.76, 1.37], [-2.04, 9.43, 24.2], [-0.68, 11.6, 25.03], [2.04, 1.61, 0.54], [0.68, 6.1, 1.37], [0.68, 2.77, 24.2], [2.04, 4.94, 25.03], [2.04, 8.27, 0.54], [0.68, 12.76, 1.37], [0.68, 9.43, 24.2], [2.04, 11.6, 25.03], [4.76, 8.27, 0.54], [3.4, 12.76, 1.37], [3.4, 9.43, 24.2], [4.76, 11.6, 25.03], [-0.68, 10.52, 2.01], [-2.03, 8.33, 2.84], [-0.67, 12.77, 3.72], [-2.03, 10.54, 4.39], [-0.67, 8.33, 5.22], [-2.03, 12.79, 6.04], [-0.67, 10.56, 6.74], [-2.04, 8.34, 7.57], [-0.67, 12.8, 8.37], [-2.04, 10.58, 9.09], [-0.65, 8.42, 9.84], [-2.01, 12.81, 10.74], [-0.66, 10.6, 11.37], [-2.07, 11.66, 13.31], [-0.71, 7.18, 14.07], [-2.06, 9.45, 14.91], [-0.7, 11.63, 15.62], [-2.05, 7.21, 16.44], [-0.68, 9.42, 17.2], [-2.06, 11.64, 17.99], [-0.7, 7.19, 18.81], [-2.05, 9.43, 19.54], [-0.7, 11.64, 20.35], [-2.05, 7.2, 21.17], [-0.69, 9.41, 21.87], [-2.04, 11.65, 22.72], [-0.68, 7.19, 23.55], [2.04, 3.86, 2.01], [0.68, 1.66, 2.84], [2.04, 6.1, 3.7], [0.68, 3.89, 4.39], [2.05, 1.68, 5.21], [0.69, 6.12, 6.04], [2.04, 3.89, 6.74], [0.68, 1.68, 7.57], [2.03, 6.12, 8.41], [0.69, 3.92, 9.08], [2.08, 1.64, 9.96], [-1.3, 6.35, 11.17], [1.99, 4.0, 11.36], [0.62, 1.72, 12.22], [0.64, 5.01, 13.3], [1.99, 0.53, 14.15], [0.66, 2.77, 14.77], [2.01, 4.97, 15.61], [0.66, 0.55, 16.47], [2.01, 2.76, 17.2], [0.66, 4.97, 18.0], [2.03, 0.53, 18.8], [0.66, 2.77, 19.54], [2.03, 4.98, 20.35], [0.67, 0.54, 21.16], [2.03, 2.76, 21.87], [0.68, 4.99, 22.72], [2.03, 0.53, 23.55], [2.04, 10.52, 2.01], [0.69, 8.32, 2.84], [2.05, 12.76, 3.7], [0.69, 10.54, 4.38], [2.04, 8.34, 5.22], [0.7, 12.8, 6.04], [2.06, 10.56, 6.73], [0.69, 8.34, 7.57], [2.07, 12.8, 8.39], [0.72, 10.6, 9.06], [2.04, 8.33, 9.92], [0.72, 12.82, 10.76], [2.04, 10.58, 11.39], [0.67, 8.37, 12.16], [0.67, 11.69, 13.32], [2.0, 7.19, 14.11], [0.64, 9.42, 14.76], [2.02, 11.62, 15.63], [0.65, 7.2, 16.45], [2.02, 9.42, 17.18], [0.66, 11.63, 18.0], [2.02, 7.19, 18.8], [0.67, 9.43, 19.54], [2.03, 11.64, 20.35], [0.67, 7.2, 21.16], [2.03, 9.41, 21.87], [0.68, 11.65, 22.72], [2.03, 7.19, 23.55], [4.76, 10.52, 2.0], [3.41, 8.33, 2.84], [4.76, 12.76, 3.69], [3.4, 10.54, 4.39], [4.77, 8.34, 5.22], [3.41, 12.78, 6.04], [4.76, 10.56, 6.74], [3.4, 8.35, 7.56], [4.76, 12.78, 8.48], [3.42, 10.59, 9.09], [4.77, 8.34, 9.92], [4.77, 10.52, 11.4], [3.37, 8.39, 12.22], [3.37, 11.66, 13.35], [4.73, 7.2, 14.14], [3.37, 9.41, 14.8], [4.72, 11.61, 15.64], [3.38, 7.2, 16.46], [4.74, 9.42, 17.18], [3.38, 11.64, 18.0], [4.74, 7.19, 18.8], [3.38, 9.42, 19.53], [4.74, 11.64, 20.35], [3.39, 7.2, 21.16], [4.75, 9.41, 21.87], [3.39, 11.65, 22.72], [4.75, 7.19, 23.55], [-2.12, 8.65, 12.36]]}, "run_times": ["search for forms and paths on the learned potential PET-MAD, 12 runs (107 to 128 atoms): 2 to 2,163 s each on 8 vCPUs (AMD EPYC, Intel Xeon).", "search for forms and paths on the learned potential PET-MAD, 2 runs (127 to 129 atoms): 2,486 to 4,202 s each on 16 vCPUs (AMD EPYC, Intel Xeon).", "force constants on the learned potential PET-MAD, from which DFT's optimiser starts, 10 runs (127 to 128 atoms): 46 to 214 s each on 8 vCPUs (AMD EPYC, Intel Xeon).", "r²SCAN relaxations of forms, paths and saddles in the DFT code, 12 runs (127 to 128 atoms): 14 to 126 s each on one H100.", "r²SCAN single point, with a search for lower electronic states, in the DFT code, 22 runs (107 to 128 atoms): 41 to 79 s each on one H100.", "PBEsol stresses of the perfect crystal, for its lattice, in the DFT code (1 atoms): 5 s on 16 vCPUs (AMD EPYC).", "PBEsol single point, with a search for lower electronic states, in the DFT code, 4 runs (127 to 128 atoms): 20 to 21 s each on one H100.", "RPBE stresses of the perfect crystal, for its lattice, in the DFT code (1 atoms): 5 s on 16 vCPUs (AMD EPYC).", "RPBE single point, with a search for lower electronic states, in the DFT code, 4 runs (127 to 128 atoms): 21 to 22 s each on one H100.", "r²SCAN single point, with a search for lower electronic states, in the DFT code, 2 runs (108 to 128 atoms): 49 to 52 s each on one H200.", "PBEsol single point, with a search for lower electronic states, in the DFT code (128 atoms): 22 s on one H200.", "RPBE single point, with a search for lower electronic states, in the DFT code (128 atoms): 20 s on one H200.", "r²SCAN relaxations of forms, paths and saddles in the DFT code, 6 runs (107 to 108 atoms): 341 to 806 s each on 8 vCPUs (AMD EPYC, AMD EPYC 9755, Intel Xeon).", "PBEsol single point, with a search for lower electronic states, in the DFT code, 5 runs (107 to 108 atoms): 218 to 272 s each on 8 vCPUs (AMD EPYC, AMD EPYC 9755).", "RPBE single point, with a search for lower electronic states, in the DFT code, 5 runs (107 to 108 atoms): 241 to 415 s each on 8 vCPUs (AMD EPYC, AMD EPYC 9755)."]}